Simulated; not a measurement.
{"formula": "C18H10F4I2OS", "space_group": "P-1", "property": "orbital make-up of the electronic states", "method": {"name": "r²SCAN+rVV10, with Löwdin's projections of the states", "program": "our DFT code", "known_error": "In our tests on 61 crystals, our DFT code and VASP agreed within 0.05 eV on a centre and 1 point on a share nine times in ten, but another choice of orbitals often changes a share by 10 to 60% of itself, and typically moves a centre by 0.1 eV, or by 0.3 for an early metal's d and 0.7 for a metal's p."}, "notes": ["Our DFT code projects the states on free atoms' orbitals, made orthogonal by Löwdin's method, and our own script averages over energy, so counts and shares are approximate.", "A shell's centre is the mean energy of the middle 80% of its filled states, over all its element's atoms, and its marks are the means around their 10% and 90% points. Its count includes its share of the bonds, so a formally empty shell has one too.", "What a shell has below the lowest energy that is counted, as in the 2s bands of N, O and F, is left out, so its count can be short.", "Energies are from the valence-band top, and states are counted down to −12 eV. A shell may have gaps between its marks, so its centre is a mean and needn't be a level. Weight in a distant band can pull a mark far out, and the centre too.", "The shares of the highest filled and the lowest empty state are means over any states that are degenerate with them. Those within 0.3 eV can differ, since a flatter band nearby can outweigh that state.", "The rest of the states lies in shells that aren't named, such as most elements' outer s, or in no orbital, as between the atoms.", "These states are calculated without spin–orbit coupling, which would split I 5p.", "The remaining notes are on the crystal's structure and ground state.", "In a crystal of molecules, the gap in r²SCAN+rVV10 was typically 35 to 45% narrower than by G₀W₀ in our tests."], "structure": {"cell": {"a": 10.251, "b": 9.964, "c": 10.745, "alpha": 113.77, "beta": 108.34, "gamma": 99.99}, "sites": [["C", "2i", 0.0074, 0.2499, 0.2898], ["C", "2i", 0.0131, 0.1064, 0.2768], ["C", "2i", 0.0764, 0.9752, 0.6835], ["C", "2i", 0.0904, 0.6894, 0.6606], ["C", "2i", 0.1739, 0.9155, 0.6342], ["C", "2i", 0.181, 0.7738, 0.6251], ["C", "2i", 0.2142, 0.4618, 0.9684], ["C", "2i", 0.241, 0.4109, 0.0736], ["C", "2i", 0.2643, 0.911, 0.1061], ["C", "2i", 0.3322, 0.935, 0.2513], ["C", "2i", 0.3284, 0.5778, -0.0116], ["C", "2i", 0.3299, 0.0064, 0.061], ["C", "2i", 0.3751, 0.4777, 0.1977], ["C", "2i", 0.4632, 0.6435, 0.1107], ["C", "2i", 0.4652, 0.056, 0.3526], ["C", "2i", 0.4707, 0.8506, 0.694], ["C", "2i", 0.4634, 0.1266, 0.161], ["C", "2i", 0.4883, 0.5953, 0.218], ["H", "2i", 0.0706, 0.0861, 0.6922], ["H", "2i", 0.0783, 0.3144, 0.2612], ["H", "2i", 0.0873, 0.0577, 0.2355], ["H", "2i", 0.097, 0.5785, 0.6511], ["H", "2i", 0.1599, 0.8175, 0.0274], ["H", "2i", 0.2445, 0.9787, 0.6042], ["H", "2i", 0.2822, 0.8605, 0.2868], ["H", "2i", 0.2771, -0.0126, 0.9477], ["H", "2i", 0.4853, 0.7991, 0.8737], ["H", "2i", 0.4807, 0.9182, 0.5321], ["O", "2i", 0.2755, 0.6925, 0.4117], ["S", "2i", 0.3029, 0.6909, 0.5574], ["I", "2i", 0.006, 0.383, 0.7965], ["I", "2i", 0.3116, 0.3011, 0.5951], ["F", "2i", 0.1359, 0.2975, 0.0589], ["F", "2i", 0.31, 0.6308, 0.8901], ["F", "2i", 0.3925, 0.4284, 0.2981], ["F", "2i", 0.4317, 0.2448, 0.8766]], "relaxed_in": "r²SCAN+rVV10", "starting_structure": "a measured one from the Crystallography Open Database"}, "values": {"filled_shells": {"C 2p": {"electrons_per_atom": 2.7, "centre_eV": -4.81, "lower_mark_eV": -9.6, "upper_mark_eV": -0.9}, "H 1s": {"electrons_per_atom": 0.7, "centre_eV": -5.6, "lower_mark_eV": -9.6, "upper_mark_eV": -3.0}, "O 2p": {"electrons_per_atom": 4.8, "centre_eV": -2.83, "lower_mark_eV": -6.3, "upper_mark_eV": -0.3}, "S 3p": {"electrons_per_atom": 2.8, "centre_eV": -4.77, "lower_mark_eV": -8.2, "upper_mark_eV": -0.6}, "I 5p": {"electrons_per_atom": 4.8, "centre_eV": -1.7, "lower_mark_eV": -4.7, "upper_mark_eV": -0.4}, "F 2p": {"electrons_per_atom": 5.2, "centre_eV": -6.34, "lower_mark_eV": -9.5, "upper_mark_eV": -3.6}}, "shares_within_0.3_eV_of_the_valence_band_top_percent": {"C 2p": 34, "I 5p": 28, "O 2p": 19, "S 3p": 9, "F 2p": 3, "H 1s": 1, "the rest": 5}, "shares_within_0.3_eV_of_the_conduction_band_bottom_percent": {"C 2p": 59, "I 5p": 13, "S 3p": 5, "F 2p": 3, "O 2p": 2, "the rest": 17}, "shares_of_the_highest_filled_state_percent": {"I 5p": 46, "C 2p": 26, "O 2p": 15, "S 3p": 7, "F 2p": 2, "the rest": 4}, "shares_of_the_lowest_empty_state_percent": {"C 2p": 55, "I 5p": 13, "S 3p": 7, "F 2p": 3, "O 2p": 3, "the rest": 19}}, "ground_state": {"method": "r²SCAN+rVV10", "program": "our DFT code", "energy_above_hull_meV_per_atom": 320, "magnetic_order": "none"}, "notes_on_the_results": {"notes": ["The remaining notes are on the crystal's structure and ground state.", "Its volume ends 8% smaller than in the measured structure from which it began. The calculation leaves out thermal and zero-point expansion."]}, "run_times": {"this_property": ["Our DFT code, r²SCAN+rVV10 single point with density of states (72 atoms, 3×3×3 k-mesh, 294-point k-mesh for the density of states): 9.9 min on 16 vCPUs (Intel Xeon)."]}}